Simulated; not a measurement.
{"formula": "Ni31Si12", "space_group": "P321", "property": "the elastic constants, and the bulk, shear and Young's moduli", "method": {"name": "small strains, starting from the crystal as relaxed in LAK", "program": "VASP 6.6.1", "run_in": "LAK", "as_run": ["VASP strained the relaxed crystal, in LAK."], "in_general": "The cell is strained slightly along each independent direction, its atoms are relaxed, and the elastic constants are read from the stresses, in the ground state's own method and magnetic order. The moduli are Hill's means for a dense polycrystal at 0 K. They say how a perfect crystal gives at first, and nothing of when it yields or breaks. Our DFT code, VASP or ABINIT gives the forces and stresses, and our own scripts fit the constants to them. Outside our DFT code they also relax the atoms, and they correct VASP's stress for its cutoff."}, "notes": ["VASP strained the relaxed crystal, in LAK."], "values": {"bulk_modulus_in_GPa": null, "shear_modulus_in_GPa": null, "Young's_modulus_in_GPa": null}, "structure": {"cell": {"a": 6.674, "c": 12.34}, "sites": [["Ni", "1a", 0, 0, 0], ["Ni", "2c", 0, 0, 0.4031], ["Ni", "2d", "1/3", "2/3", 0.0666], ["Ni", "2d", "1/3", "2/3", 0.5741], ["Ni", "6g", 0.0336, 0.3569, 0.1952], ["Ni", "6g", 0.0359, 0.7019, 0.6987], ["Ni", "6g", 0.0647, 0.6916, 0.9042], ["Ni", "6g", 0.084, 0.4176, 0.4054], ["Si", "2c", 0, 0, 0.2078], ["Si", "2d", "1/3", "2/3", 0.272], ["Si", "2d", "1/3", "2/3", 0.7739], ["Si", "3e", 0.3506, 0, 0], ["Si", "3f", 0.6823, 0, 0.5]], "relaxed_in": "LAK", "starting_structure": "a measured one from the Crystallography Open Database"}, "notes_on_the_results": {"notes": ["Stiffness: no result. A strained cell's calculation didn't finish."]}, "run_times": {"this_calculation": ["The learned potential PET-OMat, finite-difference Hessian to precondition DFT's relaxation (43 atoms): 19 s on 4 vCPUs (AMD EPYC).", "VASP, LAK relaxation in a fixed cell for the elastic constants, unfinished (43 atoms, 405 k-points): 16 h on 32 vCPUs (AMD EPYC).", "Together these used 500 vCPU-hours."]}}